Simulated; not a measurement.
{"series": "Ru(chd)(CO)3* → Ru(CO)3* + chd* (chd is 1,3-cyclohexadiene, C6H8) on Ru(0001)", "what_changes": "the layer that covers the face", "about": "These values are gathered from the members' own records, and the series may have further members that aren't given here. A pair of members is compared in the methods that have both. The methods disagree on it if two put it in opposite orders, each by more than any stated margin, and it's otherwise too close to tell if one is within that margin. Signs are counted likewise. A percentage is null where the mean size is within the margin. Agreement between methods doesn't show that they're right.", "quantities": [{"quantity": "the top above the free molecule, in eV", "methods_and_checks": ["Plane-wave PAW DFT. rev-vdW-DF2 made the structures and vibrations, from starts that learned potentials proposed, and r²SCAN+rVV10, optB88-vdW and RPBE are single points on those structures. optB88-vdW is close kin to rev-vdW-DF2, so their agreement shows little. RPBE has no dispersion, so it binds large fragments too weakly, to the slab and to each other. A star marks what is adsorbed. Energies are electronic, with no zero-point energy unless they say so. PET-MAD ran with D3 dispersion. A covered cell keeps its whole layer, and no barrier to getting through that is counted. Against 15 barriers of small molecules on Ru, Rh, Ir and NiAl, derived from measurements (three are those of functionals that match molecular beams, one of them RPBE), the mean absolute error was 0.41 eV (46% of the mean size) in rev-vdW-DF2, 0.50 (55%) in r²SCAN+rVV10, 0.35 (39%) in optB88-vdW and 0.16 (18%) in RPBE. On average rev-vdW-DF2 put the 7 from the gas 0.56 eV (77%) too low, the 5 splittings on the surface 0.29 eV (31%) too low and the 3 recombinations 0.28 eV (22%) too high. In rev-vdW-DF2, 29 differences between them of over 0.2 eV (0.87 on average) were 58% off, and 86% had the right sign. So rev-vdW-DF2 missed our pass mark (0.2 eV and 25%, with differences under 50% off and 85% right in sign). RPBE met it. Trends between faces are barely tested. No measured case had a halogen, a precursor or a large ligand, or was on Mo or a silicide. That check is of clean faces. Among spectators only two values were checked, water's binding among O on Ru and CO's barrier to burning among O on Rh (with 0.44 of a layer, against the measured 0.5), and the mean absolute error was 0.18 eV (20% of the mean size) in rev-vdW-DF2, 0.33 (37%) in r²SCAN+rVV10, 0.18 (21%) in optB88-vdW and 0.27 (30%) in RPBE. These are too few for a pass."], "members": [{"member": "none", "note": "On the lowest proposed path DFT couldn't converge this step's saddle, so the barrier is only an estimate, which may be too high or too low.", "rev-vdW-DF2": -2.19, "r²SCAN+rVV10": -2.85, "optB88-vdW": -1.96, "RPBE": 0.79}, {"member": "chd*, 2 in the cell, or 1.3 a nm² (chd is 1,3-cyclohexadiene, C6H8)", "note": "Its own record lists doubts.", "rev-vdW-DF2": -2.41, "r²SCAN+rVV10": -3.02, "optB88-vdW": -2.27, "RPBE": 0.75}, {"member": "CO*, 6 in the cell, or 3.8 a nm²", "note": "On the lowest proposed path DFT couldn't converge this step's saddle, so the barrier is only an estimate, which may be too high or too low.", "rev-vdW-DF2": -2.14, "r²SCAN+rVV10": -2.78, "optB88-vdW": -1.91, "RPBE": 1.56}, {"member": "NH*, 6 in the cell, or 3.8 a nm²", "note": "On the lowest proposed path DFT couldn't converge this step's saddle, so the barrier is only an estimate, which may be too high or too low. Its own record lists doubts.", "rev-vdW-DF2": -0.9, "r²SCAN+rVV10": -1.32, "optB88-vdW": -0.76, "RPBE": 1.23}, {"member": "H*, 12 in the cell, or 7.5 a nm²", "rev-vdW-DF2": -1.8, "r²SCAN+rVV10": -2.27, "optB88-vdW": -1.68, "RPBE": 0.89}, {"member": "NH*, 12 in the cell, or 7.5 a nm²", "note": "On the lowest proposed path DFT couldn't converge this step's saddle, so the barrier is only an estimate, which may be too high or too low. Its own record lists doubts. ", "rev-vdW-DF2": -1.07, "r²SCAN+rVV10": -1.52, "optB88-vdW": -1.01, "RPBE": 1.12}, {"member": "O*, 12 in the cell, or 7.5 a nm²", "note": "On the lowest proposed path DFT couldn't converge this step's saddle, so the barrier is only an estimate, which may be too high or too low.", "rev-vdW-DF2": -0.19, "r²SCAN+rVV10": -0.38, "optB88-vdW": -0.16, "RPBE": 1.52}, {"member": "H*, 16 in the cell, or 10.1 a nm²", "note": "On the lowest proposed path DFT couldn't converge this step's saddle, so the barrier is only an estimate, which may be too high or too low. Its own record lists doubts.", "rev-vdW-DF2": -1.63, "r²SCAN+rVV10": -2.11, "optB88-vdW": -1.37, "RPBE": 1.34}], "agreement": {"margin": 0.05, "all methods but RPBE": {"on_each_member's_sign": {"agree": 8, "disagree": 0}, "on_each_pair's_order": {"agree": 27, "disagree": 0, "too_close_to_tell": 1}}, "all methods": {"on_each_member's_sign": {"agree": 0, "disagree": 8}, "on_each_pair's_order": {"agree": 19, "disagree": 6, "too_close_to_tell": 3}}, "r²SCAN+rVV10 against rev-vdW-DF2": {"on_each_member's_sign": {"agree": 8, "disagree": 0}, "on_each_pair's_order": {"agree": 27, "disagree": 0, "too_close_to_tell": 1}, "mean_difference": -0.49, "mean_absolute_difference_as_percent_of_the_mean_size": 31.8, "mean_absolute_difference_in_changes_between_members_as_percent_of_their_mean_size": 19.2}, "optB88-vdW against rev-vdW-DF2": {"on_each_member's_sign": {"agree": 8, "disagree": 0}, "on_each_pair's_order": {"agree": 27, "disagree": 0, "too_close_to_tell": 1}, "mean_difference": 0.151, "mean_absolute_difference_as_percent_of_the_mean_size": 9.8, "mean_absolute_difference_in_changes_between_members_as_percent_of_their_mean_size": 11.0}, "RPBE against rev-vdW-DF2": {"on_each_member's_sign": {"agree": 0, "disagree": 8}, "on_each_pair's_order": {"agree": 19, "disagree": 6, "too_close_to_tell": 3}, "mean_difference": 2.69, "mean_absolute_difference_as_percent_of_the_mean_size": 174.6, "mean_absolute_difference_in_changes_between_members_as_percent_of_their_mean_size": 85.7}}}]}